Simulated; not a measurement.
{"formula": "NaLuCl4", "space_group": "Pbcn", "property": "phonon spectrum", "method": {"name": "harmonic phonons by finite displacements in r²SCAN+rVV10", "program": "The DFT code for the forces and phonopy 4.13 for the interpolation, with our own scripts for the force constants and sums", "known_error": "In our tests of r²SCAN on insulators without moments, the highest optical frequency at Γ, without any longitudinal shift, was typically 1.3% from the measured one (91 crystals) and the entropy at 298 K 1.2% (62), with nine in ten within about 6 and 4%, but one soft polar mode was 30% too low."}, "notes": ["The force constants are from frozen waves at 8 distinct wavevectors, on a superlattice that is at least 12 Å across.", "The LO–TO splitting is from Born charges and ε∞ found by perturbation theory with r²SCAN.", "The optical frequencies at Γ are without the shift of the longitudinal modes.", "The sums over the modes are given whether or not the crystal survives to each temperature, and leave out anharmonicity and thermal expansion.", "An instability between the calculated wavevectors could be missed, as could a weak one to a uniform strain.", "The Debye temperature is that of a Debye spectrum with the same mean frequency, and can lie far from the usual one, which rests on the sound waves.", "The dispersion's lines are in the reciprocal axes of the conventional cell, and run from Γ up to the wave that doubles the primitive cell. A point with * is interpolated, which is least sure for the lowest branches, and can make a real mode imaginary. At ζ = 0 the longitudinal modes have their shift for that direction.", "Wavevectors q are in the reciprocal axes of the conventional cell.", "The remaining notes are on the crystal's structure and ground state.", "The gap of a halide in r²SCAN+rVV10 is typically 25 to 35% too narrow, by our tests."], "values": {"has_imaginary_modes": false, "highest_frequency_cm-1": 305, "optical_frequencies_at_gamma_cm-1": [25, 27, 39, 46, 48, 57, 58, 64, 65, 67, 73, 76, 77, 79, 80, 80, 87, 92, 92, 96, 97, 98, 99, 108, 114, 115, 119, 122, 122, 135, 138, 144, 150, 154, 154, 161, 161, 173, 177, 178, 178, 178, 179, 182, 195, 198, 200, 204, 205, 206, 212, 214, 221, 221, 221, 244, 249, 249, 250, 250, 262, 267, 267, 269, 271, 285, 296, 300, 301], "highest_longitudinal_frequency_at_gamma_cm-1": 305, "frequencies_at_zone_boundary_cm-1": {"q = (0, 1/2, 0)": [16, 16, 18, 18, 32, 32, 44, 44, 58, 58, 66, 66, 71, 71, 74, 74, 78, 78, 83, 83, 94, 94, 97, 97, 100, 100, 111, 111, 114, 114, 123, 123, 139, 139, 147, 147, 156, 156, 158, 158, 175, 175, 178, 178, 179, 179, 196, 196, 201, 201, 205, 205, 209, 209, 221, 221, 223, 223, 249, 249, 250, 250, 262, 262, 268, 268, 269, 269, 297, 297, 304, 304], "q = (1/2, 1/2, 0)": [29, 29, 39, 39, 46, 46, 52, 52, 59, 59, 62, 62, 66, 66, 75, 75, 92, 92, 94, 94, 95, 95, 100, 100, 102, 102, 107, 107, 109, 109, 113, 113, 122, 122, 132, 132, 160, 160, 161, 161, 172, 172, 174, 174, 192, 192, 192, 192, 195, 195, 205, 205, 208, 208, 210, 210, 237, 237, 242, 242, 244, 244, 254, 254, 277, 277, 285, 285, 288, 288, 294, 294], "q = (0, 0, 1/2)": [32, 32, 36, 36, 45, 45, 50, 50, 66, 66, 69, 69, 78, 78, 81, 81, 81, 81, 86, 86, 90, 90, 92, 92, 102, 102, 106, 106, 114, 114, 115, 115, 123, 123, 128, 128, 158, 158, 163, 163, 173, 173, 177, 177, 194, 194, 195, 195, 205, 205, 206, 206, 209, 209, 211, 211, 240, 240, 241, 241, 251, 251, 253, 253, 273, 273, 279, 279, 293, 293, 295, 295], "q = (0, 1/2, 1/2)": [33, 33, 33, 33, 48, 48, 48, 48, 68, 68, 68, 68, 79, 79, 79, 79, 85, 85, 85, 85, 89, 89, 89, 89, 103, 103, 103, 103, 117, 117, 117, 117, 124, 124, 124, 124, 160, 160, 160, 160, 175, 175, 175, 175, 194, 194, 194, 194, 206, 206, 206, 206, 210, 210, 210, 210, 240, 240, 240, 240, 252, 252, 252, 252, 276, 276, 276, 276, 294, 294, 294, 294], "q = (1/2, 0, 0)": [34, 34, 35, 35, 44, 44, 53, 53, 59, 59, 62, 62, 70, 70, 71, 71, 92, 92, 93, 93, 93, 93, 100, 100, 105, 105, 108, 108, 110, 110, 114, 114, 119, 119, 131, 131, 159, 159, 162, 162, 170, 170, 175, 175, 192, 192, 192, 192, 196, 196, 205, 205, 207, 207, 210, 210, 237, 237, 242, 242, 245, 245, 254, 254, 277, 277, 287, 287, 287, 287, 294, 294], "q = (1/2, 0, 1/2)": [39, 39, 39, 39, 45, 45, 45, 45, 62, 62, 62, 62, 68, 68, 68, 68, 80, 80, 80, 80, 88, 88, 88, 88, 103, 103, 103, 103, 123, 123, 123, 123, 140, 140, 140, 140, 160, 160, 160, 160, 179, 179, 179, 179, 182, 182, 182, 182, 207, 207, 207, 207, 210, 210, 210, 210, 233, 233, 233, 233, 253, 253, 253, 253, 274, 274, 274, 274, 290, 290, 290, 290], "q = (1/2, 1/2, 1/2)": [40, 40, 40, 40, 43, 43, 43, 43, 62, 62, 62, 62, 70, 70, 70, 70, 80, 80, 80, 80, 89, 89, 89, 89, 102, 102, 102, 102, 121, 121, 121, 121, 143, 143, 143, 143, 159, 159, 159, 159, 179, 179, 179, 179, 182, 182, 182, 182, 207, 207, 207, 207, 210, 210, 210, 210, 233, 233, 233, 233, 253, 253, 253, 253, 274, 274, 274, 274, 290, 290, 290, 290]}, "dispersion_cm-1": {"(ζ, 0, 0)": {"ζ = 0": [0, 0, 0, 25, 27, 39, 46, 48, 57, 64, 65, 66, 67, 73, 76, 77, 79, 80, 80, 91, 92, 92, 96, 97, 98, 99, 108, 113, 115, 119, 122, 122, 135, 138, 144, 151, 154, 154, 161, 161, 173, 178, 178, 178, 179, 182, 184, 196, 198, 200, 204, 205, 206, 212, 214, 221, 221, 232, 244, 249, 249, 250, 250, 262, 267, 269, 271, 285, 296, 300, 301, 301], "ζ = 1/4*": [20, 25, 30, 34, 35, 37, 49, 50, 59, 64, 66, 66, 68, 71, 76, 78, 78, 82, 85, 85, 89, 95, 98, 99, 103, 104, 107, 109, 112, 113, 124, 125, 131, 132, 133, 133, 158, 159, 161, 161, 169, 175, 176, 176, 188, 188, 190, 195, 197, 197, 204, 205, 206, 206, 210, 216, 232, 234, 242, 247, 247, 248, 252, 255, 269, 275, 279, 286, 294, 294, 296, 297], "ζ = 1/2": [34, 34, 35, 35, 44, 44, 53, 53, 59, 59, 62, 62, 70, 70, 71, 71, 92, 92, 93, 93, 93, 93, 100, 100, 105, 105, 108, 108, 110, 110, 114, 114, 119, 119, 131, 131, 159, 159, 162, 162, 170, 170, 175, 175, 192, 192, 192, 192, 196, 196, 205, 205, 207, 207, 210, 210, 237, 237, 242, 242, 245, 245, 254, 254, 277, 277, 287, 287, 287, 287, 294, 294]}, "(0, ζ, 0)": {"ζ = 0": [0, 0, 0, 25, 27, 39, 46, 48, 57, 58, 64, 65, 67, 73, 76, 77, 79, 80, 80, 87, 92, 92, 96, 97, 98, 99, 108, 113, 115, 122, 122, 123, 135, 138, 144, 150, 154, 154, 161, 161, 173, 177, 178, 178, 178, 179, 195, 198, 200, 202, 204, 205, 206, 214, 221, 221, 221, 224, 249, 249, 250, 250, 262, 262, 267, 267, 269, 271, 296, 301, 301, 305], "ζ = 1/4*": [8, 9, 17, 22, 24, 41, 43, 46, 56, 62, 62, 65, 69, 71, 75, 78, 78, 79, 80, 86, 92, 93, 95, 97, 98, 103, 106, 114, 115, 119, 122, 123, 136, 141, 143, 152, 152, 155, 159, 160, 173, 176, 177, 178, 178, 179, 196, 197, 201, 201, 205, 205, 206, 213, 221, 221, 222, 224, 249, 249, 250, 250, 262, 262, 267, 268, 269, 270, 296, 299, 302, 305], "ζ = 1/2": [16, 16, 18, 18, 32, 32, 44, 44, 58, 58, 66, 66, 71, 71, 74, 74, 78, 78, 83, 83, 94, 94, 97, 97, 100, 100, 111, 111, 114, 114, 123, 123, 139, 139, 147, 147, 156, 156, 158, 158, 175, 175, 178, 178, 179, 179, 196, 196, 201, 201, 205, 205, 209, 209, 221, 221, 223, 223, 249, 249, 250, 250, 262, 262, 268, 268, 269, 269, 297, 297, 304, 304]}, "(0, 0, ζ)": {"ζ = 0": [0, 0, 0, 25, 27, 39, 46, 48, 57, 58, 64, 67, 67, 73, 76, 77, 79, 80, 80, 87, 92, 96, 97, 98, 99, 101, 108, 113, 115, 119, 122, 122, 135, 138, 144, 150, 154, 154, 161, 162, 177, 178, 178, 178, 179, 182, 185, 195, 200, 202, 204, 205, 206, 212, 214, 221, 221, 244, 249, 249, 249, 250, 250, 262, 267, 267, 271, 285, 294, 296, 301, 301], "ζ = 1/4*": [22, 23, 28, 36, 41, 42, 43, 46, 62, 64, 64, 70, 71, 73, 73, 81, 82, 83, 84, 85, 90, 92, 94, 98, 99, 99, 110, 112, 117, 117, 117, 121, 122, 130, 138, 139, 155, 156, 161, 165, 171, 176, 177, 181, 188, 190, 191, 192, 202, 203, 205, 206, 206, 207, 211, 218, 233, 241, 245, 246, 250, 251, 251, 256, 269, 273, 274, 288, 288, 297, 297, 298], "ζ = 1/2": [32, 32, 36, 36, 45, 45, 50, 50, 66, 66, 69, 69, 78, 78, 81, 81, 81, 81, 86, 86, 90, 90, 92, 92, 102, 102, 106, 106, 114, 114, 115, 115, 123, 123, 128, 128, 158, 158, 163, 163, 173, 173, 177, 177, 194, 194, 195, 195, 205, 205, 206, 206, 209, 209, 211, 211, 240, 240, 241, 241, 251, 251, 253, 253, 273, 273, 279, 279, 293, 293, 295, 295]}}, "density_of_states": {"bin_width_cm-1": 20, "percent_of_modes": [0, 5, 7, 11, 11, 9, 6, 4, 8, 7, 10, 3, 8, 4, 6, 0]}, "mean_frequency_cm-1": 152, "mean_frequency_by_element_cm-1": {"Na": 151, "Lu": 105, "Cl": 165}, "debye_temperature_of_the_mean_frequency_K": 292, "widest_gap_cm-1": 0, "zero_point_energy_meV_per_atom": 28.3, "vibrational_free_energy_meV_per_atom": {"50 K": 27, "100 K": 22, "200 K": -1, "298 K": -35, "600 K": -182, "1000 K": -436}, "vibrational_entropy_J_per_K_mol_atoms": {"50 K": 5.8, "100 K": 14.7, "200 K": 28.4, "298 K": 37.6, "600 K": 54.5, "1000 K": 67.2}, "isochoric_heat_capacity_J_per_K_mol_atoms": {"50 K": 9.1, "100 K": 16.7, "200 K": 22.2, "298 K": 23.6, "600 K": 24.6, "1000 K": 24.8}, "isochoric_specific_heat_at_298_K_J_per_g_K": 0.417, "mean_on_site_force_constant_N_per_m": {"Na": 34, "Lu": 181, "Cl": 70}, "rms_displacement_along_one_axis_at_298_K_Å": {"Na": 0.164, "Lu": 0.13, "Cl": 0.16}, "rms_displacement_along_one_axis_at_0_K_Å": {"Na": 0.076, "Lu": 0.04, "Cl": 0.064}, "rms_displacement_by_axis_at_298_K_Å": {"Na": {"a": 0.173, "b": 0.152, "c": 0.168}, "Lu": {"a": 0.142, "b": 0.128, "c": 0.117}, "Cl": {"a": 0.164, "b": 0.156, "c": 0.158}}}, "structure": {"cell": {"a": 6.1, "b": 15.686, "c": 6.531}, "sites": [["Na", "4c", 0, 0.181, 0.25], ["Lu", "4c", 0, 0.4271, 0.25], ["Cl", "8d", 0.2371, 0.4495, 0.5766], ["Cl", "8d", 0.2437, 0.3162, 0.0969]], "relaxed_in": "r²SCAN+rVV10", "starting_structure": "a calculated one from the Materials Project"}, "ground_state": {"method": "r²SCAN+rVV10", "program": "dft", "energy_above_hull_meV_per_atom": 0, "magnetic_order": "none"}, "notes_on_the_results": {"notes": ["The zone's boundary is listed only where a wave doubles the cell. The softest mode there has 53% of its kinetic energy on Lu and 42% on Cl, and moves the atoms mostly along a.", "The spectrum has no gap wider than 6 cm⁻¹."]}, "run_times": {"this_property": ["r²SCAN+rVV10 single point (24 atoms, 32 k-points): 41 s on 4 vCPUs (AMD EPYC).", "r²SCAN+rVV10 single point, 84 runs: from 16 s (24 atoms, 32 k-points) to 54 s (48 atoms, 16 k-points) on 16 vCPUs, summing to 49 min.", "r²SCAN DFPT permittivity and Born charges with their ground state (24 atoms, 18 k-points, further k-points of its own for the field's response): 22 s on 16 vCPUs (AMD EPYC).", "phonopy, phonon spectrum and thermal properties from given force constants (24 atoms): 3 s on 4 vCPUs (AMD EPYC).", "phonopy, phonon density of states from given force constants (24 atoms): 2 s on 4 vCPUs (AMD EPYC).", "phonopy, phonon dispersion from given force constants (24 atoms): 2 s on 4 vCPUs (AMD EPYC).", "Together these used 13 vCPU-hours."]}}